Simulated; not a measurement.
{"formula": "Li2EuHfF8", "space_group": "I-4", "property": "Mössbauer parameters", "of": {"nucleus": "151Eu"}, "method": {"name": "r²SCAN", "program": "dft", "known_error": "In our tests its isomer shifts missed 26 measured ones by 1.3 mm/s on average, of a range of 14."}, "notes": ["The parameters are for atoms at rest. Velocities are for the γ ray of 21.54 keV. The coupling is eQVzz, for the ground level's tabulated quadrupole moment Q of +903 mb (Stone, IAEA, INDC(NDS)-0833, 2021).", "The isomer shift is against EuF₃, from the density at the nucleus by a straight line that is fitted to the measured shifts of 26 sites. It spreads the shifts of Eu(II) about half as widely again as they are measured. For Eu(III) it has held only in oxides and a fluoride. Beside Cl and Br, r²SCAN left that ion partly divalent, and its shift 4 mm/s too low. We haven't compared this nucleus's calculated couplings with measured ones.", "Spin–orbit coupling is left out, which can move the gradients at and beside Eu and Hf. In our tests it moved some heavy elements' by next to nothing, and Bi's in Bi₂Se₃ by over half.", "The gradients are those of the magnetic state, whose order, uneven filling of the orbitals or slight distortion can give a site a gradient or an asymmetry that the structure's symmetry forbids.", "The line was fitted to shifts from −13.6 to +0.8 mm/s, so one outside that range may be further off.", "The remaining notes are on the crystal's structure and ground state.", "r²SCAN can make the volume of a compound of divalent Eu 5% too small.", "r²SCAN puts europium's filled 4f states too high, so the real gap may be much wider than r²SCAN's.", "With spin–orbit coupling a gap in r²SCAN is usually too narrow, so it needn't be nearer the real one than the gap without.", "r²SCAN can choose the wrong magnetic order, or give one to a crystal that really has none."], "caution": "The crystal's structure or ground state is in some doubt; see the notes after the results.", "structure": {"cell": {"a": 5.159, "c": 10.949}, "sites": [["Li", "2a", 0, 0, 0], ["Li", "2c", 0, 0.5, 0.25], ["Eu", "2b", 0, 0, 0.5], ["Hf", "2d", 0, 0.5, 0.75], ["F", "8g", 0.1292, 0.2849, 0.9078], ["F", "8g", 0.1852, 0.7886, 0.3129]], "relaxed_in": "r²SCAN", "starting_structure": "a calculated one, made by putting other elements into a structure from the Materials Project or the Crystallography Open Database and relaxing it with the learned potential PET-OMat"}, "values": {"sites": {"Eu": {"isomer_shift_mm_per_s": -14.7, "quadrupole_coupling_mm_per_s": -9.12, "Vzz_1e21_V_per_m2": -7.26, "asymmetry": 0, "Vzz_axis": "along c"}}}, "ground_state": {"method": "r²SCAN", "program": "dft", "energy_above_hull_meV_per_atom": 2, "magnetic_order": "ferromagnetic", "kind_of_order_is_decided_in_this_method": false}, "notes_on_the_results": {"notes": ["No hyperfine field is given, since in our tests at Eu and Gd its contact part was 3 to 8 times the whole measured field.", "The remaining notes are on the crystal's structure and ground state.", "The magnetic order is undecided, since the lowest states are too close to rank with confidence."]}, "run_times": {"this_property": ["r²SCAN single point with electric field gradients (12 atoms, 256 k-points, spin-polarised): 45 s on 4 vCPUs (AMD EPYC)."]}}